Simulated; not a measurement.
{"formula": "YNi4P3", "space_group": "P4/mmm", "property": "Bader charges", "method": {"name": "r²SCAN, with Bader's analysis of the density", "program": "our DFT code", "known_error": "In our tests on over 100 crystals, our DFT code's and VASP's mean charges of an element differed by 0.01 e in the median, and by about 0.3 e at most, in perchlorates, where our DFT code's match a calculation with all the electrons."}, "notes": ["Sites are numbered by element in the order of the structure's list, and are given only where an element's atoms differ by 0.05 e or more.", "A Bader charge is not an oxidation state: in a salt it's usually smaller, and in an alloy it also counts how the atoms share the space.", "Our own script averages the atoms' charges, and gives any maximum of the density on a bond between two like atoms of a non-metal or metalloid to those atoms.", "Electrons between the atoms, as in an electride, count as an atom's unless the density has a maximum there."], "values": {"mean_charges_e": {"Y": 1.72, "Ni": 0.08, "P": -0.68}, "charges_of_unlike_sites_e": {"P1": -0.48, "P2": -0.78}, "mean_basin_volumes_Å3": {"Y": 13.6, "Ni": 11.2, "P": 15.4}}, "structure": {"cell": {"a": 3.808, "c": 7.22}, "sites": [["Y", "1a", 0, 0, 0], ["Ni", "4i", 0, 0.5, 0.3236], ["P", "1b", 0, 0, 0.5], ["P", "2h", 0.5, 0.5, 0.1604]], "relaxed_in": "r²SCAN", "starting_structure": "a calculated one from the Alexandria database"}, "ground_state": {"method": "r²SCAN", "program": "our DFT code", "energy_above_hull_meV_per_atom": 23, "magnetic_order": "none"}, "run_times": {"this_property": ["Our DFT code, r²SCAN single point with Bader charges (8 atoms, 810 k-points): 26 s on 4 vCPUs (AMD EPYC)."]}}